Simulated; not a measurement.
{"formula": "C12H7Cl2NO6", "space_group": "Pc", "property": "band gap", "method": {"name": "HSE06, without phonons or spin–orbit coupling, but for the values that name the coupling", "program": "dft", "known_error": ""}, "caution": "The crystal's structure or ground state is in some doubt; see the notes after the results.", "values": {"band_gap_eV": 2.27, "gap_type": "direct", "valence_top_at": "Γ", "conduction_bottom_at": "Γ", "least_direct_gap_eV": 2.27, "band_gap_with_spin_orbit_eV": 2.27}, "structure": {"cell": {"a": 9.436, "b": 6.023, "c": 11.515, "beta": 111.97}, "sites": [["C", "2a", 0, 0.012, 0], ["C", "2a", 0.0347, 0.2098, 0.9372], ["C", "2a", 0.085, 0.4163, 0.3213], ["C", "2a", 0.1502, 0.3572, 1.0037], ["C", "2a", 0.1756, 0.4538, 0.4452], ["C", "2a", 0.434, 0.1219, 0.893], ["C", "2a", 0.436, 0.324, 0.8169], ["C", "2a", 0.5528, 0.0729, 1.0001], ["C", "2a", 0.5683, 0.4593, 0.8559], ["C", "2a", 0.6889, 0.2097, 0.0409], ["C", "2a", 0.6919, 0.4194, 0.9655], ["C", "2a", 0.9492, 0.2525, 0.8121], ["H", "2a", 0.0941, 0.2723, 0.2684], ["H", "2a", 0.2195, 0.3265, 0.1012], ["H", "2a", 0.2448, 0.0695, 0.7649], ["H", "2a", 0.2634, 0.3359, 0.4956], ["H", "2a", 0.8538, 0.2338, 0.4623], ["H", "2a", 0.8609, 0.1422, 0.753], ["H", "2a", 0.9108, 0.4672, 0.6643], ["O", "2a", 0.0737, 0.0367, 0.6087], ["O", "2a", 0.3087, -0.0022, 0.3463], ["O", "2a", 0.3178, 0.3574, 0.7248], ["O", "2a", 0.8033, 0.1663, 0.1323], ["O", "2a", 0.8102, 0.4606, 0.5116], ["O", "2a", 0.8808, 0.097, 0.4241], ["N", "2a", 0.9765, 0.4367, 0.7591], ["Cl", "2a", 0.5499, 0.1556, 0.589], ["Cl", "2a", 0.5652, 0.3118, 0.2653]], "relaxed_in": "r²SCAN+rVV10", "starting_structure": "a measured one from the Crystallography Open Database"}, "ground_state": {"method": "r²SCAN+rVV10", "program": "dft", "energy_above_hull_meV_per_atom": 274, "band_gap_eV": 1.47, "magnetic_order": "none"}, "notes_on_the_results": {"notes": ["Spin–orbit coupling doesn't change the gap in r²SCAN on this structure, and so is taken not to change HSE06's.", "The remaining notes are on the crystal's structure and ground state.", "The crystal's relaxation moved far from the starting structure.", "Its volume ends 8% smaller and its cell's a ends 12% shorter than in the measured structure from which it began. The calculation leaves out thermal and zero-point expansion."]}, "run_times": {"this_property": ["HSE06 single point with band energies (56 atoms, 30 k-points, bands at 7 k-points): 74 s on 32 vCPUs (Intel Xeon).", "r²SCAN single point, 2 runs (56 atoms): 12 s (16 k-points) and 41 s (72 k-points) on 16 vCPUs (Intel Xeon).", "r²SCAN single point with band energies, 2 runs (56 atoms, 16 k-points): 15 s (bands at 21 k-points) and 60 s (bands at 55 k-points) on 16 vCPUs.", "r²SCAN+SOC single point with band energies (56 atoms, 16 k-points, with a search for the band edges over many further k-points): 6.0 min on 16 vCPUs (Intel Xeon).", "Together these used 2.8 vCPU-hours.", "Of these, the runs added for a study of the band edges with spin–orbit coupling (methods run: r²SCAN, r²SCAN+SOC) used 2.2 vCPU-hours.", "A calculation may also rest on runs that weren't added for it."]}}